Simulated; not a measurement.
{"formula": "C15H15Br2NO4", "space_group": "P-1", "property": "Bader charges", "method": {"name": "r²SCAN+rVV10, with Bader's analysis of the density", "program": "our DFT code", "known_error": "In our tests on over 100 crystals, our DFT code's and VASP's mean charges of an element differed by 0.01 e in the median, and by about 0.3 e at most, in perchlorates, where our DFT code's match a calculation with all the electrons."}, "notes": ["Sites are numbered by element in the order of the structure's list, and are given only where an element's atoms differ by 0.05 e or more.", "A Bader charge is not an oxidation state: in a salt it's usually smaller, and in an alloy it also counts how the atoms share the space.", "Our own script averages the atoms' charges, and gives any maximum of the density on a bond between two like atoms of a non-metal or metalloid to those atoms.", "The remaining notes are on the crystal's structure and ground state.", "In a crystal of molecules, the gap in r²SCAN+rVV10 was typically 35 to 45% narrower than by G₀W₀ in our tests."], "values": {"mean_charges_e": {"C": 0.36, "H": 0.06, "O": -1.19, "N": -1.33, "Br": -0.06}, "charges_of_unlike_sites_e": {"C1": 2.16, "C2": 0.42, "C3": -0.02, "C4": -0.02, "C5": 0.38, "C6": 0.36, "C7": 0.04, "C8": 0.41, "C9": 0.08, "C10": 1.64, "C11": -0.02, "C12": 0.02, "C13": -0.05, "C14": 0.04, "C15": -0.08, "H1": 0.02, "H2": 0.02, "H3": 0.15, "H4": 0.04, "H5": 0.04, "H6": 0.06, "H7": 0.05, "H8": 0.13, "H9": 0.02, "H10": 0.04, "H11": 0.02, "H12": 0.02, "H13": 0.02, "H14": 0.09, "H15": 0.11, "O1": -1.15, "O2": -1.23, "O3": -1.16, "O4": -1.22}, "mean_basin_volumes_Å3": {"C": 8.5, "H": 6.7, "O": 16.1, "N": 11.1, "Br": 35.4}}, "structure": {"cell": {"a": 6.872, "b": 10.629, "c": 11.43, "alpha": 99.59, "beta": 94.57, "gamma": 104.61}, "sites": [["C", "2i", 0.0646, 0.2941, 0.2395], ["C", "2i", 0.0753, 0.7682, 0.9716], ["C", "2i", 0.0927, 0.1701, -0.0081], ["C", "2i", 0.1194, 0.6834, 0.0592], ["C", "2i", 0.1405, 0.5348, 0.3229], ["C", "2i", 0.2057, 0.4046, 0.45], ["C", "2i", 0.217, 0.6173, 0.4305], ["C", "2i", 0.2196, 0.9496, 0.3868], ["C", "2i", 0.2254, 0.3, 0.5038], ["C", "2i", 0.2469, 0.7601, 0.4593], ["C", "2i", 0.2679, 0.868, 0.9553], ["C", "2i", 0.2599, 0.5367, 0.5132], ["C", "2i", 0.3008, 0.3302, 0.6245], ["C", "2i", 0.3371, 0.5654, 0.6337], ["C", "2i", 0.3558, 0.4612, 0.6882], ["H", "2i", -0.0192, 0.6089, 0.0662], ["H", "2i", 0.0417, 0.1054, 0.9043], ["H", "2i", 0.0901, 0.5567, 0.239], ["H", "2i", 0.1318, 0.1119, 0.0553], ["H", "2i", 0.1452, 0.9802, 0.4631], ["H", "2i", 0.152, 0.9715, 0.306], ["H", "2i", 0.1762, 0.7457, 0.1473], ["H", "2i", 0.1832, 0.1995, 0.4542], ["H", "2i", 0.2273, 0.2469, -0.0164], ["H", "2i", 0.2391, 0.9273, 0.8902], ["H", "2i", 0.2332, 0.6337, 0.0307], ["H", "2i", 0.3309, 0.934, 1.0411], ["H", "2i", 0.3802, 0.8167, 0.9265], ["H", "2i", 0.3813, 0.9996, 0.405], ["H", "2i", 0.3809, 0.6665, 0.6829], ["O", "2i", 0.0022, 0.6694, 0.8578], ["O", "2i", 0.0713, 0.185, 0.253], ["O", "2i", 0.1873, 0.8082, 0.3653], ["O", "2i", 0.3164, 0.8279, 0.5575], ["N", "2i", 0.1328, 0.4059, 0.3326], ["Br", "2i", 0.3263, 0.1878, 0.6984], ["Br", "2i", 0.4629, 0.5039, 0.8524]], "relaxed_in": "r²SCAN+rVV10", "starting_structure": "a measured one from the Crystallography Open Database"}, "ground_state": {"method": "r²SCAN+rVV10", "program": "our DFT code", "energy_above_hull_meV_per_atom": 241, "magnetic_order": "none"}, "notes_on_the_results": {"notes": ["The basins leave out 5% of the cell, where the density is under 0.001 electrons per bohr³."]}, "run_times": {"this_property": ["Our DFT code, r²SCAN+rVV10 single point with Bader charges (74 atoms, 60 k-points): 83 s on 16 vCPUs (Intel Xeon)."]}}